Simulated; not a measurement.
{"formula": "AgV(SO4)2", "space_group": "C2/m", "property": "relaxed structure and formation energy", "method": {"name": "r²SCAN+U (U = 1 eV on V)", "program": "dft", "known_error": "On oxides and halides with a U in our tests, it missed measured formation enthalpies by 0.03 eV per atom and volumes by 1% on average. Its competing phases and elements may have used any of our builds. Put on one zero, their energies agreed within 0.13 meV per atom in nine of ten, but about one magnetic run in fifty ended in another state."}, "notes": ["The hull is built from a list of measured and predicted phases of these elements, in the same method. Most of those were relaxed by a learned potential and then loosely by DFT, which in a few left the potential's cell as it was.", "The energies of the metals with a U, and of O₂, F₂ and Cl₂, each have a shift that is fitted to measured formation enthalpies.", "A label such as O1 counts that element's sites, in the structure's order.", "Through its 6 O, Ag shares edges with 2 V, and corners with 6 S. Through its 6 O, V shares edges with 2 Ag, and corners with 6 S. Through its 4 O, S shares corners with 3 Ag and 3 V.", "The formation energy is relative to fcc Ag, V's fitted energy, orthorhombic S₈ and O₂'s fitted energy.", "Our list of phases has no other structure of this formula, so none was compared.", "The relaxed crystal is itself among the listed phases, one from the Materials Project.", "In our tests on oxides, the gap in r²SCAN with a U missed measured ones by 0.5 eV on average, and was about as often too wide as too narrow.", "r²SCAN+U can choose the wrong magnetic order, or give one to a crystal that really has none."], "caution": "Some of these results are doubtful; see the notes after them.", "structure": {"cell": {"a": 8.147, "b": 5.187, "c": 7.293, "beta": 88.98}, "sites": [["Ag", "2a", 0, 0, 0], ["V", "2c", 0, 0, 0.5], ["S", "4i", 0.3545, 0, 0.7153], ["O", "4i", 0.239, 0, 0.5628], ["O", "4i", 0.2786, 0, 0.8957], ["O", "8j", 0.0362, 0.2677, 0.3047]], "relaxed_in": "r²SCAN+U (U = 1 eV on V)", "before_relaxation": {"source": "a calculated one from the Materials Project", "space_group": "C2/m", "cell": {"a": 8.207, "b": 5.25, "c": 7.438, "beta": 91.46}, "sites": [["Ag", "2a", 0, 0, 0], ["V", "2c", 0, 0, 0.5], ["S", "4i", 0.3623, 0, 0.7151], ["O", "4i", 0.2424, 0, 0.5627], ["O", "4i", 0.2925, 0, 0.8922], ["O", "8j", 0.0292, 0.2681, 0.3042]]}}, "values": {"formation_energy_eV_per_atom": -1.631, "energy_above_hull_meV_per_atom": 0, "band_gap_eV": 1.14, "gap_is_direct": false, "least_direct_gap_eV": 1.16, "density_g_per_cm3": 3.78, "volume_Å3_per_atom": 12.84, "magnetic_order": "ferromagnetic", "kind_of_order_is_decided_in_this_method": false, "net_moment_μB_per_formula_unit": 2.0, "dimensions_of_bonding": 3, "is_polar": false, "nearest_neighbours_Å": {"S–O": 1.44, "V–O": 2.01, "Ag–O": 2.38}, "neighbours": {"Ag": "6 O (2 at 2.38 and 4 at 2.64 Å)", "V": "6 O at 2.01 Å [VO₆ octahedron]", "S": "4 O (1 at 1.44, 1 at 1.47 and 2 at 1.50 Å)", "O1": "1 S at 1.47 Å and 1 V at 2.01 Å (S–O–V 144°)", "O2": "1 S at 1.44 Å and 1 Ag at 2.38 Å (S–O–Ag 133°)", "O3": "1 S at 1.50 Å, 1 V at 2.01 Å (S–O–V 135°) and 1 Ag at 2.64 Å"}, "shortest_distances_of_other_pairs_Å": {"Ag–V": 3.65}, "lowest_mixture_of_other_formulas": [{"formula": "V2(SO4)3", "space_group": "P2_1/c", "share_of_atoms": 0.708, "formation_energy_eV_per_atom": -1.86, "structure_is_from": "the Materials Project"}, {"formula": "Ag2SO4", "space_group": "Fddd", "share_of_atoms": 0.292, "formation_energy_eV_per_atom": -1.071, "structure_is_from": "the Materials Project"}], "energy_above_that_mixture_meV_per_atom": -1}, "notes_on_the_results": {"notes": ["DFT reaches this structure both by itself and after a learned potential has taken the relaxation's first steps. No distortion of lower symmetry was looked for, except any that an order of spins or orbitals brings, so the crystal may be unstable against one.", "Another state ties with parallel spins, which are shown by convention.", "The lowest orders that were compared lie within 1 meV per magnetic atom of each other, so in this method the crystal would order only below about 10 K, if at all, unless other pairs of spins couple more strongly.", "The magnetic order is undecided, since the lowest states are too close to rank with confidence.", "The gap depends on the order: in r²SCAN+U and on the same k-points, another state, with opposed spins and no net moment, has a gap that is 0.38 eV wider.", "Occupations of the d shells' natural orbitals, out of 1 for each spin, with U = 1 eV on V: V, majority 0.99 × 2, 0.23, 0.21, 0.14 and minority 0.20, 0.18, 0.10, 0.07, 0.05.", "The electrons with a U may settle in several states, and this is the lowest that a search found in this cell.", "The band gap is indirect, from the zone-boundary point k = (1, 0, 0) to the zone-boundary point k = (1, 0, 0.5). Both edges of the gap belong to the majority spin. The least direct gap within one spin lies at the zone-boundary point k = (1, 0, 0). Here k is in the reciprocal axes of the conventional cell."]}, "run_times": {"relaxation_and_ground_state": ["The learned potential PET-OMat, first guess at the structure, which DFT may not use (12 atoms): 12 s on 4 vCPUs (AMD EPYC).", "r²SCAN+U single point, 14 runs: from 6 s (12 atoms, 48 k-points, light settings) to 26 s (24 atoms, 24 k-points, spin-polarised, light settings) on 4 vCPUs (Intel Xeon), summing to 3.1 min.", "r²SCAN+U single point, 5 runs (spin-polarised): from 4 s (12 atoms, 48 k-points, light settings) to 43 s (24 atoms, 144 k-points) on 16 vCPUs, summing to 89 s.", "r²SCAN+U search for the lowest filling of the orbitals, 3 runs (12 atoms, 18 k-points, spin-polarised, light settings): 8 to 18 s each on 4 vCPUs, summing to 42 s.", "r²SCAN+U relaxation, 3 runs (12 atoms, spin-polarised): from 8 s (64 k-points, 2 steps) to 36 s (48 k-points, 7 steps) on 4 vCPUs, summing to 67 s.", "r²SCAN+U single point with band energies, 2 runs (12 atoms, 288 k-points, spin-polarised): 14 s (bands at 23 k-points) and 20 s (bands at 127 k-points) on 16 vCPUs (AMD EPYC).", "Together these used 53 vCPU-minutes."]}}